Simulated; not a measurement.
{"material": "amorphous Ge₂₀Se₈₀", "family": "selector and phase-change alloys", "design": {"base": "Se", "second": "Ge", "second_percent": 20, "third": null, "third_percent": 0, "fourth": null, "fourth_percent": 0}, "nominal_atomic_percent": {"Ge": 20.0, "Se": 80.0}, "method": "One cell of this glass, which learned potentials quenched from the melt and DFT then relaxed. One cell's values scatter about the glass's. The melts were cooled under a load, which was chosen to bring six trial glasses near their measured densities. So fast a quench leaves more disorder than a real glass has, and the composition may really crystallise or unmix. VASP then calculated the cells in r²SCAN+rVV10 at one k-point, without spin. A cell counts as relaxed if no force is over 0.15 eV/Å. A learned potential proposes how the ions follow a strain or a field, and directions in which it slides are pinned. That can leave one cell's modulus a fifth too high. The moduli are Voigt's averages, an upper bound. Neighbours are counted within 0.4 Å of the sum of their covalent radii but not across four-membered rings, and their means are over the atoms. The mean bond length averages each kind of bond's median. The formation energy is from the elements' crystals and molecules, whose runs had their own cutoff and k-meshes, with no correction. The electrons' responses are plain r²SCAN's. The spectrum is of independent electrons on a finer mesh, with the empty bands raised by HSE06's shift. Tauc's line is fitted where α is 100,000 to 400,000 per cm. The index is at 1550 nm, from that spectrum alone. The index leaves out the defects' absorption, below the Tauc gap or under 0.25 eV in r²SCAN. A nearly gapless cell's index can be a fifth from the others'.", "check_against_measurements": {"summary": "Against measurements on chalcogenide films and glasses, this method's mean error, and its root-mean-square error in a change, were: density 3% low and 4% (32 cases, and 1 with no value); Young's modulus 14% low and 20% (32 cases); index 7% high and 11% (18 cases); dielectric constant κ 4% high and 24% (8 cases, and 2 with no value); Tauc gap 22% low and 29% (27 cases). Over amorphous materials of all sorts, they were 1% high and 2% for 50 bond lengths, and 1% high and 13% for 53 coordination numbers. Between like materials the Tauc gap did no better than predicting no change. There were too few cases to judge dielectric constant κ. No formation energy or thermal conductivity was compared.", "properties": {"density": {"bar": "met", "least_change_taken_as_resolved": "10%"}, "Young's modulus": {"bar": "missed, with an error in a change of 20%, against a bar of 13% and 44% for predicting no change", "least_change_taken_as_resolved": "22%"}, "refractive index": {"bar": "missed, with an error in a change of 11%, against a bar of 3.5% and 22% for predicting no change", "least_change_taken_as_resolved": "13%"}, "mean bond length": {"bar": "missed, with an error in a change of 2.7% among films, against a bar of 2% and 22% for predicting no change", "least_change_taken_as_resolved": "4%"}, "mean coordination number": {"bar": "missed, with an error in a change of 13% (15% among films), against a bar of 10% and 69% for predicting no change", "least_change_taken_as_resolved": "17%"}}, "failed": {"Tauc gap, between like materials": "an error in a change of 29%, against a bar of 9% and 24% for predicting no change"}}, "atoms_in_the_cell": {"Ge": 20, "Se": 80}, "density_g_per_cm3": 4.11, "youngs_modulus_gpa": 11.415, "mean_coordination": 2.4, "mean_bond_length_angstrom": 2.373, "formation_energy_ev_per_atom": -0.09, "static_dielectric_constant": 7.361, "refractive_index": 2.441, "tauc_gap_ev": 1.589, "bulk_modulus_gpa": 10.109, "shear_modulus_gpa": 4.351, "electronic_dielectric_constant": 5.954, "hse06_gap_between_levels_at_gamma_ev": 1.913, "failures": [], "structure_from_the_learned_potential": {"cubic_cell_side_angstrom": 14.542, "positions_angstrom": {"Ge": [[8.156, 3.729, 12.957], [5.664, 8.525, 3.995], [8.978, 9.473, 3.291], [7.703, 9.933, 6.584], [1.831, 9.836, 14.133], [12.958, 11.279, 6.818], [9.915, 12.624, 4.865], [1.368, 13.306, 10.78], [6.06, 5.333, 0.008], [7.944, 4.72, 7.833], [0.595, 2.157, 10.729], [0.365, 5.534, 11.412], [10.794, 3.892, 7.131], [1.392, 12.499, 1.821], [1.531, 12.612, 5.482], [10.461, 1.135, 12.773], [3.924, 7.169, 1.275], [7.949, 9.921, 12.048], [0.523, 4.326, 3.705], [10.612, 8.622, 12.799]], "Se": [[12.457, 5.086, 5.989], [5.672, 1.346, 1.932], [6.626, 10.303, 10.132], [13.524, 6.326, 13.187], [0.807, 0.328, 5.68], [8.148, 1.428, 12.386], [2.169, 0.188, 2.15], [12.139, 0.956, 1.178], [2.801, 3.024, 10.568], [10.242, 0.755, 9.051], [6.095, 14.332, 9.302], [13.523, 7.3, 2.334], [4.744, 13.934, 0.908], [2.516, 7.201, 7.134], [8.742, 3.547, 5.936], [7.399, 13.02, 13.345], [6.06, 7.684, 0.37], [0.275, 6.659, 4.246], [3.923, 12.448, 5.422], [5.401, 9.347, 6.219], [11.898, 0.011, 3.294], [14.123, 12.437, 0.28], [10.202, 4.526, 12.049], [7.086, 1.283, 7.884], [0.197, 11.254, 11.103], [2.939, 7.363, 9.427], [3.205, 11.211, 0.932], [12.472, 5.26, 1.952], [2.132, 7.498, 14.318], [10.016, 5.45, 8.753], [0.348, 0.302, 9.26], [13.39, 8.154, 7.529], [12.347, 7.602, 11.505], [2.008, 14.43, 12.784], [4.642, 0.157, 5.528], [11.324, 3.203, 13.637], [0.747, 7.585, 10.226], [9.599, 0.27, 3.974], [5.271, 13.996, 13.184], [8.02, 4.244, 0.743], [3.42, 8.214, 3.336], [6.096, 4.673, 12.254], [13.67, 3.906, 10.16], [6.811, 3.212, 9.267], [1.315, 5.196, 7.06], [14.436, 4.065, 1.409], [5.525, 5.443, 5.539], [13.416, 3.14, 4.975], [11.939, 13.251, 6.029], [0.53, 11.384, 3.741], [11.271, 8.706, 0.585], [6.478, 6.508, 7.403], [10.166, 10.805, 11.959], [7.993, 12.276, 6.229], [11.727, 11.017, 8.845], [0.227, 0.677, 3.446], [2.382, 4.605, 12.268], [4.066, 4.788, 1.173], [8.508, 7.62, 12.35], [6.813, 10.793, 13.907], [12.85, 9.29, 5.528], [6.328, 0.238, 3.879], [2.241, 10.357, 11.837], [10.511, 11.247, 2.999], [11.875, 1.881, 7.756], [11.391, 8.691, 8.669], [0.691, 11.621, 7.476], [6.735, 6.399, 3.769], [9.244, 8.568, 5.478], [11.455, 0.048, 10.911], [2.692, 3.424, 6.463], [14.12, 10.095, 0.269], [8.197, 9.15, 8.786], [3.34, 12.569, 9.658], [9.568, 7.658, 1.818], [3.787, 0.137, 8.752], [2.759, 3.576, 4.093], [0.157, 1.325, 12.919], [6.79, 10.284, 2.878], [10.998, 13.963, 14.318]]}}, "structure_relaxed_by_dft": {"cubic_cell_side_angstrom": 14.643, "positions_angstrom": {"Ge": [[8.349, 4.052, 12.997], [5.689, 8.463, 3.958], [8.984, 9.41, 3.236], [7.827, 9.693, 6.616], [1.617, 10.126, 14.3], [13.005, 11.029, 6.821], [9.956, 12.43, 4.948], [1.331, 13.613, 11.167], [6.058, 5.494, 14.489], [7.983, 4.215, 7.836], [0.625, 2.401, 10.818], [0.19, 5.881, 11.114], [10.884, 3.463, 7.036], [1.506, 12.701, 1.976], [1.512, 12.54, 5.715], [10.784, 1.541, 12.672], [3.907, 7.358, 1.137], [8.028, 10.289, 12.002], [0.517, 4.184, 3.645], [10.7, 9.071, 12.983]], "Se": [[12.193, 4.821, 5.611], [5.855, 1.354, 2.623], [6.784, 10.402, 9.993], [13.597, 6.79, 12.969], [0.862, 0.185, 5.901], [8.572, 1.934, 11.974], [2.213, 0.281, 2.417], [11.753, 1.404, 1.542], [2.784, 3.363, 10.641], [10.784, 0.46, 9.016], [6.181, 14.285, 10.21], [13.824, 7.356, 2.387], [4.854, 14.472, 1.091], [2.637, 7.149, 6.942], [8.761, 2.803, 6.107], [7.683, 13.317, 13.754], [6.079, 7.841, 0.284], [0.262, 6.474, 4.345], [3.882, 12.285, 5.913], [5.529, 9.069, 6.254], [11.82, 14.522, 3.266], [14.226, 12.81, 0.583], [10.404, 5.2, 12.522], [7.261, 0.83, 8.58], [14.385, 11.878, 11.551], [2.746, 7.609, 9.237], [3.193, 11.534, 0.721], [12.863, 5.379, 1.631], [2.096, 7.801, 14.322], [10.079, 4.744, 8.868], [0.518, 0.444, 9.462], [13.13, 7.698, 6.834], [12.696, 8.641, 11.775], [2.047, 0.259, 13.039], [4.799, 14.441, 6.08], [11.715, 3.565, 13.577], [0.457, 7.787, 9.682], [9.575, 0.003, 4.161], [5.796, 0.048, 13.598], [7.868, 4.197, 0.687], [3.429, 8.283, 3.266], [6.333, 5.0, 12.169], [13.721, 4.034, 10.06], [6.389, 2.997, 9.089], [1.342, 5.189, 6.985], [0.199, 4.146, 1.278], [5.632, 5.294, 5.404], [13.333, 2.952, 4.61], [11.993, 13.029, 6.063], [0.727, 11.375, 3.816], [11.361, 8.784, 0.637], [6.736, 6.16, 7.304], [10.205, 11.263, 12.157], [8.091, 12.054, 6.39], [11.887, 10.4, 8.842], [0.212, 0.507, 3.682], [2.228, 5.125, 12.1], [3.981, 4.97, 0.868], [8.64, 8.011, 12.46], [6.696, 11.159, 13.753], [12.825, 9.327, 5.176], [6.396, 14.504, 4.334], [1.451, 10.326, 11.918], [10.468, 11.218, 2.939], [12.273, 1.617, 7.59], [11.351, 8.152, 8.267], [0.581, 11.405, 7.601], [6.736, 6.318, 3.616], [9.33, 8.409, 5.367], [11.895, 0.202, 11.038], [2.613, 3.311, 6.461], [14.102, 10.463, 0.621], [8.225, 8.898, 8.834], [3.228, 12.479, 10.289], [9.614, 7.658, 1.712], [3.968, 14.487, 9.302], [2.762, 3.467, 4.104], [0.198, 1.71, 13.064], [6.802, 10.265, 2.891], [11.073, 14.585, 14.401]]}}, "run_times": ["melt and quench on a learned NEP in LAMMPS, and an anneal on PET-MAD-S 1.6, 6 runs (100 atoms): 1,107 to 1,152 s each on 4 vCPUs (AMD EPYC).", "r²SCAN+rVV10 relaxation in VASP, 6 runs (100 atoms): 406 to 890 s each on 16 vCPUs (AMD EPYC, Intel Xeon).", "r²SCAN response to a field in VASP, 4 runs (100 atoms): 1,484 to 2,470 s each on 16 vCPUs (AMD EPYC).", "r²SCAN+rVV10 force constants in VASP, 4 runs (100 atoms): 428 to 716 s each on 16 vCPUs (AMD EPYC).", "r²SCAN+rVV10 elastic constants in VASP, 5 runs (100 atoms): 711 to 1,570 s each on 16 vCPUs (AMD EPYC).", "HSE06 levels in VASP, 4 runs (100 atoms): 145 to 248 s each on 16 vCPUs (AMD EPYC, Intel Xeon).", "r²SCAN optical spectrum in VASP, 4 runs (100 atoms): 359 to 758 s each on 16 vCPUs (AMD EPYC, Intel Xeon).", "r²SCAN+rVV10 elastic constants in VASP, with no result: 865 s on 16 vCPUs (AMD EPYC)."]}